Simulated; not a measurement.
{"formula": "Ba2MoO5", "space_group": "P1", "property": "surface energy and band edges", "of": {"face": "(0 1 1)", "terminations": ["O (out of BaO), with O at 1.35 Å, MoO at 1.52 Å, Ba (out of BaO) at 2.05 Å and O at 2.71 Å beneath it as cut", "O (out of BaO), with O at 1.37 Å, MoO at 1.51 Å, Ba (out of BaO) at 2.05 Å and O at 2.71 Å beneath it as cut"]}, "method": {"name": "r²SCAN on a slab, with HSE06 for the band edges that are marked so", "program": "dft", "known_error": "In our tests on ten faces, ionisation energies were on average 0.4 eV off in HSE06 and 0.8 in r²SCAN, and up to 1.1 and 1.7 too low (MgO), and seven faces' affinities 0.3 and 0.4 eV off on average, and up to 0.9 and 1.2; the surface energy is untested."}, "notes": ["The band edges are the crystal's own, and leave out the face's states in the gap, which either side may hold.", "The cut isn't flat, but goes round some atoms.", "The cut breaks 13.5 Ba–O (2.73 to 3.37 Å) bonds per nm², for the two new faces together.", "The slab's two sides differ, so its energy and stress are their means, and any pair of numbers is in the order of the terminations.", "The slab is bare and stoichiometric. A learned potential (PET-OMat) chose its cut and starting positions, from which r²SCAN relaxed it, with its middle held. A reconstruction may have been missed.", "The remaining notes are on the crystal's structure and ground state.", "The gap in r²SCAN is typically 20 to 30% too narrow, by our tests."], "caution": "Some of these results are doubtful; see the notes after them.", "structure": {"cell": {"a": 4.436, "b": 11.704, "c": 11.982, "alpha": 90, "beta": 90.26, "gamma": 90.21}, "sites": [["Ba", "1a", 0, 0, 0], ["Ba", "1a", 0.0018, 0.0304, 0.3561], ["Ba", "1a", 0.0064, 0.53, 0.2794], ["Ba", "1a", 0.0198, 0.5007, 0.6353], ["Ba", "1a", 0.5083, 0.2306, 0.1346], ["Ba", "1a", 0.5209, 0.7013, 0.8562], ["Ba", "1a", 0.5223, 0.2012, 0.779], ["Ba", "1a", 0.5331, 0.7308, 0.5002], ["Mo", "1a", 0.1089, 0.929, 0.695], ["Mo", "1a", 0.4198, 0.8022, 0.1953], ["Mo", "1a", 0.4245, 0.3026, 0.4403], ["Mo", "1a", 0.9354, 0.4287, 0.9403], ["O", "1a", 0.0115, 0.8873, 0.5569], ["O", "1a", 0.0146, 0.8332, 0.8061], ["O", "1a", 0.0149, 0.1179, 0.1749], ["O", "1a", 0.021, 0.5733, 0.9057], ["O", "1a", 0.0226, 0.0733, 0.7291], ["O", "1a", 0.0281, 0.618, 0.4603], ["O", "1a", 0.0247, 0.8067, 0.1957], ["O", "1a", 0.0287, 0.3331, 0.8292], ["O", "1a", 0.0295, 0.3083, 0.4399], ["O", "1a", 0.0326, 0.3876, 0.0785], ["O", "1a", 0.504, 0.9239, 0.696], ["O", "1a", 0.5073, 0.1579, 0.4064], ["O", "1a", 0.5111, 0.1128, 0.9597], ["O", "1a", 0.508, 0.658, 0.2298], ["O", "1a", 0.5139, 0.8979, 0.3067], ["O", "1a", 0.5174, 0.3976, 0.3284], ["O", "1a", 0.5162, 0.8441, 0.0575], ["O", "1a", 0.5225, 0.6134, 0.6753], ["O", "1a", 0.5251, 0.3447, 0.578], ["O", "1a", 0.5402, 0.4228, 0.9394]], "relaxed_in": "r²SCAN", "starting_structure": "a calculated one from the Alexandria database", "slab": {"atoms": 96, "thickness_A": 25.1, "surface_cell": {"a": 4.44, "b": 16.75, "gamma": 90.0}}}, "values": {"mean_surface_energy_J_per_m2": 0.43, "ionisation_energy_eV": [5.21, 5.19], "electron_affinity_eV": [2.62, 2.61], "ionisation_energy_hse06_eV": [5.88, 5.86], "electron_affinity_hse06_eV": [2.29, 2.28], "filled_surface_states_above_valence_top_eV": 0.25, "empty_surface_states_below_conduction_bottom_eV": 0.11, "mean_tensile_surface_stress_averaged_over_directions_N_per_m": 0.3, "outer_atoms_move_out_from_slab_middle_A": [{"O": -1.04}, {"O": -1.04}]}, "ground_state": {"method": "r²SCAN", "program": "dft", "energy_above_hull_meV_per_atom": 77, "magnetic_order": "none"}, "notes_on_the_results": {"notes": ["Relaxing moves O atoms by up to 1.4 Å, so the values are of a face that has rearranged, and may no longer end as it was cut.", "The remaining notes are on the crystal's structure and ground state.", "The crystal lies 77 meV per atom above another structure of this formula, one built by analogy with a form of Ba₂IrO₅, in space group Pna2_1."]}, "run_times": {"this_property": ["The learned potential PET-OMat, first guess at the structure, which DFT may not use (32 atoms): 20 s on 4 vCPUs (AMD EPYC).", "The learned potential PET-OMat, screening and relaxations of candidate slabs, 5 runs (at most 128 atoms): from 2.2 min (1 face) to 20 min (15 faces) on 16 vCPUs (AMD EPYC), summing to 38 min.", "r²SCAN single point, 19 runs: from 10 s (32 atoms, 6 k-points, cell with vacuum) to 3.9 min (96 atoms, 10 k-points, cell with vacuum) on 16 vCPUs, summing to 22 min.", "r²SCAN relaxation in a fixed cell, 6 runs (cell with vacuum): from 25 s (32 atoms, 8 k-points, 7 steps) to 3.3 min (96 atoms, 4 k-points, 10 steps) on 16 vCPUs, summing to 6.8 min.", "r²SCAN single point with band energies, 4 runs: from 10 s (32 atoms, 20 k-points, bands at 1 k-point) to 3.6 min (96 atoms, 10 k-points, bands at 26 k-points, cell with vacuum) on 16 vCPUs (AMD EPYC), summing to 7.6 min.", "r²SCAN single point with band energies (32 atoms, 12 k-points, bands at 1 k-point): 33 s on 4 vCPUs (Intel Xeon).", "HSE06 single point with band energies (32 atoms, 20 k-points, bands at 2 k-points): 78 s on 32 vCPUs (Intel Xeon).", "HSE06 single point, 3 runs (cell with vacuum): from 82 s (32 atoms, 6 k-points) to 3.3 min (64 atoms, 3 k-points) on 16 vCPUs (Intel Xeon), summing to 7.8 min.", "Together these used 23 vCPU-hours.", "These runs were for 5 cuts of its faces together."]}}